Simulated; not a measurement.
{"material": "amorphous SiO₂/largely crystalline HfO₂ with an oxide layer of 50% Nb and 50% Tm, at 10.9×10¹⁴ cations/cm²", "family": "thinner and thicker dipole layers between amorphous silica and largely crystalline hafnia", "design": {"dopant": "Nb", "codopant": "Tm", "share": 50, "cations": 12}, "added_cations_1e14_per_cm2": {"Nb": 5.44, "Tm": 5.44}, "method": "Learned potentials made this structure. NEP89 quenched the two films, and PET-MAD relaxed them, and then, with every mass set to 25 u, melted the middle of the stack at 5000 K, held it at 3200 K for 4.5 ps, cooled it to 1400 K in 9 ps and then to 100 K, and relaxed it. r²SCAN in our DFT code at 500 eV (PAW, Γ point, dipole correction) then relaxed it for up to 12 steps, towards 0.12 eV/Å. Atoms tagged 0 stayed where the potentials put them, and those tagged 2 moved as one body. The undoped stacks' and crystalline oxides' values were calculated beforehand in our DFT code, with the same PAW files. A threshold shift is the vacuum step of a blank, which is the same stack with a layer of HfO₂, less this stack's. The learned potential is poor for open 4f shells, so it melted Lu in place of Tm, and only the DFT relaxation tells the two apart. There Tm is trivalent, with its 4f electrons held in the core, so their levels are left out of the gap. The blank's layer has as many cations as this one. What HSE06 adds to the blank is taken from a blank with eight. No cell was tested for whether bonds still join the silica to the hafnia.", "check_against_measurements": "At this dose the method failed its check. With La, Al and Y, mean shifts from the blank were 0.37 V off, where predicting no shift gives 0.29, though the three came out in the measured order. From the stack with no layer, which wasn't the check's zero, they were 0.20 V off. The measured values were interpolated or scaled from other doses, and the other elements and quantities are unchecked at this one. No measured shift was compared for Nb. No measured shift was compared for Tm.", "limits": "There is no silicon channel, gate metal or fixed charge, and the layer was put at the interface by hand. The potentials have no explicit long-range electrostatics. PET-MAD's energies favour large dipoles more than r²SCAN's do, so it probably exaggerates differences between layers. The slab's free faces can set its gap. The melt's height is fixed by an assumed volume for each oxide, which the added thickness mostly repeats.", "note": "This is one small glass. Its step scatters from glass to glass by 0.6 to 1.2 V, depending on the layer, so only the mean of many is a prediction. A state's shares are as our DFT code divides it among the atoms, and another division would give other shares.", "caution": "Some of these results are doubtful; see the notes after them.", "zero_of_the_shifts": "The blank only adds HfO₂ to HfO₂, which should shift nothing, yet its vacuum step lies 0.41 ± 0.05 V from that of the stack with no layer, for an unknown cause. So the zero of these shifts is unsure by about that much, and those from the blank were mostly more negative than the measured ones. This layer's mean shift is negative from the blank and positive from the stack with no layer, so the calculation doesn't show which way it moves a threshold.", "threshold_shift_of_all_cells_V": {"mean": -0.107, "standard_error": 0.078, "cells": 128, "mean_from_the_stack_with_no_layer": 0.303}, "r2SCAN": {"vacuum_step_hafnia_less_silica_eV": -1.789, "slab_gap_eV": 3.424, "highest_filled_state_shares": {"Si": 0.01, "O": 0.95, "Hf": 0.01, "Nb": 0.01, "Tm": 0.03}, "lowest_empty_state_shares": {"Si": 0.0, "O": 0.35, "Hf": 0.15, "Nb": 0.49, "Tm": 0.01}, "threshold_shift_V": 0.36, "largest_force_left_eV_per_angstrom": 0.104, "dopants": {"Nb": {"effective_coordination_number": 4.69, "oxygen_bond_angstrom": 1.929, "share_of_its_oxygens_on_Si": 0.28, "share_of_its_oxygens_on_Hf": 0.45}, "Tm": {"effective_coordination_number": 5.62, "oxygen_bond_angstrom": 2.213, "share_of_its_oxygens_on_Si": 0.29, "share_of_its_oxygens_on_Hf": 0.5}}, "Si_O_Si_bridges": 41, "oxygens_on_one_Si": 14, "O_O_bonds": 0}, "structure_from_the_learned_potentials": {"cell_angstrom": [10.5, 10.5, 31.0], "elements": "Si Si O O O Si O Si Si O O Si O O Si O O O O O O Si O O Si Si Si Si O O O Si O O O O Si O Si O O O O O Si O O O Si O O Si O Si O O Si O O O Si O Si O O O O O Si O Si O O O O Hf O Hf O Hf O O Hf O Hf Hf O O Hf O O O Hf O Hf O Hf O O O Hf O Hf O Hf Hf O Hf O O O O O O O O O O O O Hf O O O O Hf Hf O O Hf O O O Hf Hf Hf O Hf O O Hf O O O O O Nb O O O Tm Tm O Tm Nb O O O O O O O Nb Tm O O O O Nb Nb Nb O O O O Tm O O O Tm", "tags": "011011000100011110110110101111011001110111111100100100111010000011000100212111112222122221121212211111221112212111212121221212121222212221112211111111111111111111111111111111111111", "positions_angstrom": [[5.265, 9.789, 6.407], [7.542, 5.777, 9.441], [2.803, 4.676, 12.542], [4.364, 3.748, 6.812], [8.587, 5.255, 10.556], [1.403, 5.487, 12.634], [2.082, 4.79, 7.462], [4.171, 7.804, 8.42], [0.012, 1.104, 7.134], [5.12, 0.641, 10.933], [4.382, 6.175, 8.14], [0.307, 8.926, 6.142], [2.952, 1.602, 7.617], [6.646, 8.608, 14.257], [9.58, 8.343, 11.605], [8.116, 1.027, 10.928], [6.587, 0.495, 12.935], [5.263, 8.869, 7.784], [9.886, 3.04, 11.084], [6.005, 8.747, 11.767], [6.665, 4.502, 8.932], [5.353, 7.514, 11.013], [1.81, 2.939, 9.333], [0.81, 10.486, 6.245], [6.968, 9.397, 12.896], [8.231, 9.89, 6.379], [3.915, 8.251, 16.464], [9.382, 6.025, 13.742], [0.192, 5.0, 13.611], [3.218, 9.766, 12.39], [0.596, 0.721, 8.632], [6.56, 1.214, 11.444], [8.473, 9.261, 12.341], [3.448, 6.298, 5.771], [4.139, 8.991, 5.481], [9.501, 6.96, 12.412], [3.611, 0.652, 11.575], [6.436, 2.819, 11.158], [2.056, 1.378, 8.95], [1.871, 6.974, 13.143], [9.327, 8.212, 10.0], [4.906, 1.205, 18.87], [6.51, 6.792, 10.164], [7.3, 7.237, 16.389], [10.034, 4.531, 10.498], [3.389, 1.83, 12.673], [1.498, 8.148, 5.351], [10.365, 4.466, 8.939], [9.24, 1.802, 11.875], [6.758, 9.815, 5.72], [2.825, 8.132, 7.562], [5.732, 3.521, 9.849], [8.307, 6.558, 8.232], [2.994, 7.885, 5.954], [4.166, 7.993, 10.014], [2.695, 0.649, 10.229], [4.358, 4.912, 12.141], [8.932, 0.849, 6.771], [0.581, 8.916, 11.905], [9.318, 9.075, 5.453], [3.603, 5.219, 7.032], [0.397, 2.699, 7.023], [4.455, 2.186, 7.418], [5.073, 0.924, 6.581], [4.569, 4.387, 10.602], [0.76, 5.371, 11.144], [5.297, 2.321, 8.817], [10.45, 8.149, 7.56], [1.056, 3.74, 8.132], [4.722, 6.549, 12.169], [9.045, 8.014, 8.39], [8.076, 9.159, 7.812], [2.131, 5.59, 25.589], [1.178, 2.001, 14.927], [9.127, 5.59, 25.586], [9.247, 8.524, 19.667], [0.359, 9.88, 19.694], [3.975, 5.682, 21.514], [0.258, 4.616, 19.973], [7.445, 0.407, 21.437], [9.12, 2.781, 25.645], [2.126, 0.34, 25.595], [0.378, 1.632, 25.223], [0.382, 0.378, 23.64], [9.181, 3.031, 20.262], [9.133, 9.469, 24.126], [9.132, 0.341, 25.597], [0.377, 3.104, 23.837], [3.879, 6.88, 25.221], [5.817, 1.595, 21.562], [8.801, 6.828, 20.867], [5.628, 8.03, 25.648], [7.373, 5.517, 21.524], [5.624, 0.339, 25.582], [7.138, 9.218, 16.263], [7.386, 0.373, 23.639], [2.13, 4.217, 24.118], [8.367, 9.411, 17.923], [10.436, 4.937, 16.65], [3.465, 7.414, 20.675], [0.468, 3.035, 16.766], [4.033, 9.697, 19.985], [9.124, 4.215, 24.12], [7.365, 5.626, 23.639], [0.182, 5.862, 21.466], [4.065, 0.543, 21.538], [9.2, 9.592, 21.834], [5.622, 4.22, 24.122], [2.131, 2.782, 25.646], [9.141, 4.48, 22.026], [2.129, 8.032, 25.647], [5.603, 9.634, 22.048], [2.124, 9.97, 21.784], [5.131, 9.318, 16.68], [7.383, 8.35, 23.836], [9.666, 2.819, 18.328], [5.624, 5.588, 25.6], [9.052, 1.667, 21.858], [3.867, 0.371, 23.634], [2.994, 8.725, 15.154], [5.629, 9.461, 24.118], [5.621, 2.78, 25.646], [0.115, 0.793, 16.84], [3.88, 8.346, 23.829], [8.619, 10.325, 15.165], [3.874, 1.63, 25.215], [2.042, 3.503, 19.923], [3.876, 3.094, 23.821], [3.33, 2.231, 20.855], [7.378, 6.879, 25.223], [0.382, 8.35, 23.826], [0.383, 5.627, 23.634], [7.371, 3.1, 23.827], [0.242, 0.443, 21.522], [0.382, 6.884, 25.217], [2.13, 9.468, 24.12], [3.883, 5.623, 23.637], [2.19, 8.734, 19.818], [7.92, 1.39, 19.681], [0.796, 7.527, 20.603], [7.374, 1.634, 25.217], [9.134, 8.03, 25.649], [3.874, 4.631, 19.828], [7.364, 4.075, 20.165], [6.734, 0.893, 16.703], [2.743, 8.611, 17.72], [9.847, 1.09, 14.561], [8.04, 5.469, 18.06], [7.939, 5.315, 13.682], [5.605, 7.359, 18.809], [1.801, 10.212, 16.389], [6.094, 6.366, 14.489], [1.983, 3.055, 18.046], [8.652, 1.072, 17.637], [3.247, 2.4, 14.613], [5.46, 3.414, 17.777], [9.078, 2.475, 15.686], [0.661, 2.135, 20.593], [6.488, 4.776, 15.729], [5.559, 4.422, 22.003], [2.093, 4.841, 21.878], [10.354, 0.901, 12.624], [5.091, 1.684, 17.132], [5.42, 3.025, 20.006], [8.536, 2.274, 13.276], [3.314, 1.19, 16.3], [4.533, 6.786, 16.185], [9.544, 6.918, 15.071], [5.478, 8.358, 20.281], [9.212, 6.313, 16.958], [1.852, 8.852, 13.317], [10.066, 7.454, 18.158], [2.897, 3.981, 15.195], [5.36, 4.435, 13.286], [7.242, 9.16, 20.192], [5.965, 5.578, 17.53], [0.787, 9.847, 14.504], [5.822, 6.89, 21.496], [5.126, 2.302, 15.03], [6.967, 3.338, 14.352]]}, "structure_after_r2SCAN": {"cell_angstrom": [10.5, 10.5, 31.0], "elements": "Si Si O O O Si O Si Si O O Si O O Si O O O O O O Si O O Si Si Si Si O O O Si O O O O Si O Si O O O O O Si O O O Si O O Si O Si O O Si O O O Si O Si O O O O O Si O Si O O O O Hf O Hf O Hf O O Hf O Hf Hf O O Hf O O O Hf O Hf O Hf O O O Hf O Hf O Hf Hf O Hf O O O O O O O O O O O O Hf O O O O Hf Hf O O Hf O O O Hf Hf Hf O Hf O O Hf O O O O O Nb O O O Tm Tm O Tm Nb O O O O O O O Nb Tm O O O O Nb Nb Nb O O O O Tm O O O Tm", "tags": "011011000100011110110110101111011001110111111100100100111010000011000100212111112222122221121212211111221112212111212121221212121222212221112211111111111111111111111111111111111111", "positions_angstrom": [[5.265, 9.789, 6.407], [7.551, 5.767, 9.436], [2.819, 4.614, 12.514], [4.364, 3.748, 6.812], [8.586, 5.233, 10.554], [1.431, 5.446, 12.598], [2.082, 4.79, 7.462], [4.171, 7.804, 8.42], [0.012, 1.104, 7.134], [5.151, 0.592, 10.856], [4.382, 6.175, 8.14], [0.307, 8.926, 6.142], [2.952, 1.602, 7.617], [6.654, 8.541, 14.173], [9.604, 8.312, 11.584], [8.122, 0.983, 10.834], [6.602, 0.47, 12.875], [5.263, 8.869, 7.784], [9.897, 3.005, 11.035], [6.01, 8.733, 11.719], [6.665, 4.502, 8.932], [5.353, 7.49, 10.995], [1.811, 2.936, 9.332], [0.81, 10.486, 6.245], [6.984, 9.369, 12.839], [8.231, 9.89, 6.379], [3.921, 8.089, 16.367], [9.407, 5.981, 13.701], [0.224, 4.97, 13.576], [3.276, 9.729, 12.342], [0.596, 0.721, 8.632], [6.578, 1.174, 11.373], [8.491, 9.24, 12.298], [3.448, 6.298, 5.771], [4.139, 8.991, 5.481], [9.494, 6.925, 12.377], [3.649, 0.614, 11.516], [6.456, 2.785, 11.13], [2.056, 1.378, 8.95], [1.926, 6.923, 13.077], [9.338, 8.201, 9.986], [4.881, 0.983, 18.719], [6.512, 6.778, 10.15], [7.288, 7.095, 16.269], [10.034, 4.511, 10.491], [3.425, 1.813, 12.577], [1.498, 8.148, 5.351], [10.365, 4.466, 8.939], [9.266, 1.736, 11.781], [6.758, 9.815, 5.72], [2.825, 8.132, 7.562], [5.748, 3.509, 9.839], [8.307, 6.558, 8.232], [2.994, 7.885, 5.954], [4.154, 7.975, 10.014], [2.711, 0.616, 10.193], [4.368, 4.862, 12.111], [8.932, 0.849, 6.771], [0.616, 8.855, 11.866], [9.318, 9.075, 5.453], [3.603, 5.219, 7.032], [0.397, 2.699, 7.023], [4.455, 2.186, 7.418], [5.073, 0.924, 6.581], [4.57, 4.358, 10.572], [0.771, 5.343, 11.12], [5.297, 2.321, 8.817], [10.45, 8.149, 7.56], [1.056, 3.74, 8.132], [4.745, 6.502, 12.148], [9.045, 8.014, 8.39], [8.076, 9.159, 7.812], [2.149, 5.388, 25.431], [1.13, 2.063, 14.75], [9.144, 5.388, 25.428], [9.265, 8.357, 19.542], [0.399, 9.709, 19.537], [4.005, 5.467, 21.358], [0.288, 4.445, 19.826], [7.458, 0.215, 21.274], [9.138, 2.578, 25.487], [2.143, 0.137, 25.437], [0.396, 1.429, 25.065], [0.399, 0.176, 23.482], [9.193, 2.846, 20.118], [9.151, 9.267, 23.968], [9.149, 0.139, 25.439], [0.395, 2.902, 23.679], [3.896, 6.678, 25.064], [5.826, 1.379, 21.43], [8.824, 6.63, 20.723], [5.646, 7.828, 25.491], [7.395, 5.323, 21.36], [5.642, 0.137, 25.424], [7.15, 9.075, 16.155], [7.404, 0.17, 23.481], [2.147, 4.015, 23.96], [8.417, 9.262, 17.794], [10.354, 4.823, 16.516], [3.494, 7.207, 20.54], [0.458, 2.954, 16.631], [4.036, 9.496, 19.848], [9.142, 4.013, 23.962], [7.382, 5.424, 23.481], [0.189, 5.666, 21.318], [4.074, 0.346, 21.387], [9.226, 9.4, 21.677], [5.639, 4.017, 23.964], [2.149, 2.58, 25.488], [9.156, 4.274, 21.874], [2.146, 7.83, 25.49], [5.608, 9.422, 21.9], [2.14, 9.764, 21.655], [5.126, 9.171, 16.573], [7.401, 8.148, 23.679], [9.676, 2.663, 18.202], [5.642, 5.386, 25.442], [9.072, 1.457, 21.701], [3.884, 0.168, 23.476], [2.993, 8.593, 15.074], [5.647, 9.259, 23.96], [5.639, 2.578, 25.488], [0.136, 0.743, 16.629], [3.898, 8.144, 23.671], [8.654, 10.225, 15.07], [3.891, 1.428, 25.057], [2.062, 3.324, 19.79], [3.894, 2.892, 23.663], [3.352, 2.03, 20.703], [7.396, 6.677, 25.066], [0.399, 8.148, 23.669], [0.401, 5.425, 23.476], [7.389, 2.898, 23.669], [0.27, 0.256, 21.364], [0.399, 6.681, 25.059], [2.148, 9.266, 23.962], [3.901, 5.421, 23.48], [2.202, 8.519, 19.716], [7.886, 1.234, 19.536], [0.815, 7.355, 20.539], [7.392, 1.431, 25.06], [9.152, 7.828, 25.491], [3.922, 4.44, 19.666], [7.38, 3.895, 20.008], [6.72, 0.7, 16.56], [2.766, 8.389, 17.628], [9.866, 1.015, 14.447], [7.996, 5.386, 17.983], [7.991, 5.224, 13.665], [5.61, 7.211, 18.654], [1.767, 10.009, 16.361], [6.122, 6.261, 14.394], [1.978, 2.942, 17.908], [8.656, 0.942, 17.461], [3.2, 2.331, 14.529], [5.468, 3.174, 17.635], [9.017, 2.373, 15.594], [0.68, 1.957, 20.454], [6.468, 4.65, 15.637], [5.581, 4.206, 21.851], [2.119, 4.628, 21.728], [10.371, 0.808, 12.502], [5.05, 1.452, 16.976], [5.454, 2.802, 19.852], [8.581, 2.194, 13.187], [3.238, 1.028, 16.155], [4.533, 6.631, 16.074], [9.568, 6.89, 15.021], [5.479, 8.166, 20.145], [9.175, 6.218, 16.874], [1.909, 8.802, 13.25], [10.125, 7.287, 18.082], [2.957, 3.908, 15.174], [5.389, 4.361, 13.221], [7.249, 8.969, 20.056], [5.905, 5.367, 17.436], [0.854, 9.834, 14.416], [5.84, 6.673, 21.335], [5.09, 2.162, 14.954], [6.975, 3.192, 14.304]]}, "notes_on_the_results": {"known_limit": "Where our DFT code holds a lanthanide's 4f shell in the core, it uses pslibrary's PAW files with an added f projector. That projector was set by agreement with VASP, so a repeat in VASP isn't wholly independent. "}, "run_times": ["melt and quench of 2 cells with the learned potential PET-MAD, 64 runs (180 atoms): 2,581 to 5,042 s each on 4 vCPUs (AMD EPYC, Intel Xeon).", "r²SCAN relaxation in our DFT code, 128 runs (180 atoms): 157 to 736 s each on 16 vCPUs (AMD EPYC, Intel Xeon).", "HSE06 single point in our DFT code, 4 runs (180 atoms): 952 to 1,019 s each on 16 vCPUs (AMD EPYC)."]}